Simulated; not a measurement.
{"formula": "C7H7NO", "space_group": "P2_1/c", "property": "relaxed structure and formation energy", "method": {"name": "r²SCAN+rVV10", "program": "dft", "known_error": "On molecular and organic crystals with hydrogen in our tests, none with a Hubbard U, it put 14 formation energies 0.1 eV per atom below their measured enthalpies, and made volumes 5% too small, on average. Its competing phases and elements may have used any of our builds. Put on one zero, their energies agreed within 0.13 meV per atom in nine of ten, but about one magnetic run in fifty ended in another state."}, "notes": ["The hull is built from a list of measured and predicted phases of these elements, in the same method. Most of those were relaxed by a learned potential and then loosely by DFT, which in a few left the potential's cell as it was.", "The formation energy leaves out zero-point energy, which matters with so much hydrogen.", "The cohesive energy is relative to free atoms, and not to free molecules.", "An organic compound can lie far above the hull and still keep, since its bonds change only over high barriers.", "The groups are judged by their atoms' distances, and leave out bonds to metals.", "A label such as C1 counts that element's sites, in the structure's order.", "The formation energy is relative to graphite, H₂ molecules, O₂ molecules and N₂ molecules.", "Our list of phases has no other structure of this formula, so none was compared.", "In a crystal of molecules, the gap in r²SCAN+rVV10 was typically 35 to 45% narrower than by G₀W₀ in our tests."], "values": {"formation_energy_eV_per_atom": -0.143, "energy_above_hull_meV_per_atom": 192, "cohesive_energy_eV_per_atom": 5.02, "band_gap_eV": 3.03, "gap_is_direct": false, "least_direct_gap_eV": 3.04, "density_g_per_cm3": 1.44, "volume_Å3_per_atom": 8.75, "magnetic_order": "none", "covalent_groups_of_non_metals_per_formula_unit": {"C7H7NO": 1}, "dimensions_of_bonding": 0, "is_polar": false, "nearest_neighbours_Å": {"C–H": 1.08, "C–O": 1.21, "C–C": 1.37, "C–N": 1.38}, "neighbours": {"C1 and C2": "2 H at 1.09 Å (107° apart) and 2 C at 1.50 to 1.54 Å (C–C–C 103 to 107°)", "C3": "2 C at 1.37 and 1.50 Å and 1 N at 1.38 Å", "C4 and C6": "1 H at 1.08 Å and 2 C at 1.37 to 1.44 Å (C–C–C 107 to 109°)", "C5": "1 O at 1.21 Å, 1 N at 1.39 Å and 1 C at 1.51 Å", "C7": "1 H at 1.08 Å, 1 C at 1.37 Å and 1 N at 1.38 Å (C–C–N 106°)", "H1, H2, H3, H4, H5, H6 and H7": "1 C at 1.08 to 1.09 Å", "O": "1 C at 1.21 Å", "N": "3 C (2 at 1.38 and 1 at 1.39 Å)"}, "lowest_mixture_of_other_formulas": [{"formula": "NH3·H2O", "space_group": "Pbca", "share_of_atoms": 0.438, "formation_energy_eV_per_atom": -0.675}, {"formula": "C", "share_of_atoms": 0.406}, {"formula": "CH4", "space_group": "I-43m", "share_of_atoms": 0.156, "formation_energy_eV_per_atom": -0.258, "structure_is_from": "the Materials Project"}], "energy_above_that_mixture_meV_per_atom": 192}, "structure": {"cell": {"a": 7.158, "b": 12.808, "c": 6.5, "beta": 109.97}, "sites": [["C", "4e", 0.089, 0.0703, 0.234], ["C", "4e", 0.12, 0.1476, 0.4249], ["C", "4e", 0.1987, 0.525, 0.844], ["C", "4e", 0.2508, 0.6237, 0.8048], ["C", "4e", 0.2475, 0.0923, 0.6299], ["C", "4e", 0.3733, 0.6659, 0.0116], ["C", "4e", 0.3924, 0.5926, 0.1716], ["H", "4e", -0.0195, 0.1701, 0.4465], ["H", "4e", 0.0686, 0.554, 0.3505], ["H", "4e", 0.149, 0.1005, 0.1119], ["H", "4e", 0.1941, 0.2198, 0.4056], ["H", "4e", 0.2098, 0.6629, 0.6491], ["H", "4e", 0.4423, 0.7421, 0.0386], ["H", "4e", 0.4734, 0.5919, 0.3453], ["O", "4e", 0.308, 0.124, 0.8171], ["N", "4e", 0.2848, 0.507, 0.0667]], "relaxed_in": "r²SCAN+rVV10", "before_relaxation": {"source": "a measured one from the Crystallography Open Database", "space_group": "P2_1/c", "cell": {"a": 7.373, "b": 12.996, "c": 6.629, "beta": 109.78}, "sites": [["C", "4e", 0.0983, 0.0716, 0.2439], ["C", "4e", 0.1293, 0.1476, 0.432], ["C", "4e", 0.2029, 0.5232, 0.8525], ["C", "4e", 0.2503, 0.6205, 0.8145], ["C", "4e", 0.2528, 0.093, 0.6336], ["C", "4e", 0.3673, 0.6628, 0.0171], ["C", "4e", 0.3883, 0.5912, 0.1737], ["H", "4e", 0.0064, 0.1682, 0.4499], ["H", "4e", 0.042, 0.5572, 0.3336], ["H", "4e", 0.1559, 0.0981, 0.1402], ["H", "4e", 0.1945, 0.2096, 0.4157], ["H", "4e", 0.211, 0.6557, 0.6765], ["H", "4e", 0.4269, 0.7294, 0.0403], ["H", "4e", 0.4554, 0.592, 0.3214], ["O", "4e", 0.313, 0.1244, 0.8172], ["N", "4e", 0.286, 0.5054, 0.0713]]}}, "measured": ["Measured at 150 K: a = 7.373 Å, b = 12.996 Å, c = 6.629 Å and β = 109.78° (Blockhuys et al., Journal of the Chemical Society, Perkin Transactions 2, 2001; COD 7216950). The relaxed volume is 6.3% smaller. In the measured cell, the relaxed fractional coordinates put every atom but H within 0.08 Å of its measured place, and every H within 0.21 Å. A measured place of H is often rough, above all where it was found with X-rays, which hardly see H and put it too near the atom that it is bonded to."], "notes_on_the_results": {"notes": ["DFT reaches this structure both by itself and after a learned potential has taken the relaxation's first steps. No distortion of lower symmetry was looked for, except any that an order of spins or orbitals brings, so the crystal may be unstable against one.", "Its volume ends 6% smaller than in the measured structure from which it began. The calculation leaves out thermal and zero-point expansion.", "The strongest bonds, judged by their lengths, form separate C₇H₇ON groups, and the shortest contact between those is H–O at 2.25 Å. Between atoms other than H it is C–C at 3.29 Å.", "No moments survive from a start with parallel spins.", "The band gap is indirect, from the zone-boundary point k = (0.5, 0, 0) to a point near k = (0.37, 0, −0.17). At their nearest, the two edges' k-points lie 0.24 Å⁻¹ apart. The least direct gap lies at the zone-boundary point k = (0.5, 0, 0). Here k is in the reciprocal axes of the conventional cell."]}, "run_times": {"relaxation_and_ground_state": ["The learned potential PET-MAD, first guess at the structure, which DFT may not use (64 atoms): 26 s on 4 vCPUs (AMD EPYC).", "r²SCAN+rVV10 single point, 2 runs (64 atoms, spin-polarised): 13 s (20 k-points) and 14 s (18 k-points) on 16 vCPUs (AMD EPYC).", "r²SCAN+rVV10 relaxation, 4 runs (64 atoms): from 15 s (12 k-points, 7 steps) to 26 s (20 k-points, 12 steps) on 16 vCPUs (AMD EPYC), summing to 79 s.", "r²SCAN+rVV10 single point with band energies, 3 runs (64 atoms, 18 k-points): from 12 s (bands at 10 k-points) to 18 s (bands at 56 k-points) on 16 vCPUs (AMD EPYC), summing to 44 s.", "Together these used 42 vCPU-minutes."]}}